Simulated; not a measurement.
{"formula": "PtCu3Zn", "space_group": "C2/m", "property": "orbital make-up of the electronic states", "method": {"name": "r²SCAN, with Löwdin's projections of the states", "program": "our DFT code", "known_error": "In our tests on 61 crystals, our DFT code and VASP agreed within 0.05 eV on a centre and 1 point on a share nine times in ten, but another choice of orbitals often changes a share by 10 to 60% of itself, and typically moves a centre by 0.1 eV, or by 0.3 for an early metal's d and 0.7 for a metal's p."}, "notes": ["Our DFT code projects the states on free atoms' orbitals, made orthogonal by Löwdin's method, and our own script averages over energy, so counts and shares are approximate.", "A shell's centre is the mean energy of the middle 80% of its filled states, over all its element's atoms, and its marks are the means around their 10% and 90% points. Its count includes its share of the bonds, so a formally empty shell has one too.", "In our tests against measurement (in arXiv:1505.05245 and arXiv:2007.11150), r²SCAN put the d states of Zn and Cd 1.6 to 3.2 eV too high.", "Energies are from the Fermi level, and states are counted down to −12 eV, or −17 for Zn 3d. A shell may have gaps between its marks, so its centre is a mean and needn't be a level. Weight in a distant band can pull a mark far out, and the centre too.", "Densities of states are of both spins, and are converged to about 5%, except beside narrow peaks and in dips. Those at the Fermi level are averaged over about 0.1 eV, so beside a steep edge they take in its tail.", "These states are calculated without spin–orbit coupling, which would split Pt 5d."], "caution": "Some of these results are doubtful; see the notes after them.", "values": {"filled_shells": {"Pt 5d": {"electrons_per_atom": 9.3, "centre_eV": -3.43, "lower_mark_eV": -5.7, "upper_mark_eV": -1.3}, "Cu 3d": {"electrons_per_atom": 9.8, "centre_eV": -2.93, "lower_mark_eV": -4.5, "upper_mark_eV": -1.6}, "Zn 3d": {"electrons_per_atom": 10.0, "centre_eV": -7.62, "lower_mark_eV": -7.9, "upper_mark_eV": -6.7}}, "states_at_the_fermi_level_per_eV_per_atom": 0.31, "mean_states_per_eV_per_atom_in_ranges_from_the_fermi_level": {"−1.5 to 0 eV": 0.61, "−0.3 to 0 eV": 0.3, "0 to 0.3 eV": 0.31, "0 to 1.5 eV": 0.29}, "shares_at_the_fermi_level_percent": {"Cu 3d": 21, "Pt 5d": 18, "Zn 3d": 1, "the rest": 60}, "states_at_the_fermi_level_per_eV_per_atom_of_its_element": {"Pt 5d": 0.28, "Cu 3d": 0.11, "Zn 3d": 0.009}}, "structure": {"cell": {"a": 8.198, "b": 3.723, "c": 8.318, "beta": 90.33}, "sites": [["Pt", "4i", 0.2462, 0, 0.2506], ["Cu", "4i", 0.0539, 0, 0.6415], ["Cu", "4i", 0.1465, 0, 0.9484], ["Cu", "4i", 0.353, 0, 0.5463], ["Zn", "4i", 0.451, 0, 0.8467]], "relaxed_in": "r²SCAN", "starting_structure": "a calculated one from the Alexandria database"}, "ground_state": {"method": "r²SCAN", "program": "our DFT code", "energy_above_hull_meV_per_atom": 61, "magnetic_order": "none"}, "notes_on_the_results": {"notes": ["Within 1.5 eV of the Fermi level the density of states, per eV and atom and averaged over about 0.1 eV, is highest (1.98) at the lower end of that range. Within 1.5 eV of the Fermi level it is lowest (0.25) at the upper end of that range.", "The rest of the states lies in shells that aren't named, such as most elements' outer s, or in no orbital, as between the atoms. At the Fermi level it is so large that the named shells are a poor description. Most metals' empty p shells aren't projected on, so their neighbours' counts and shares take in part of that weight."]}, "run_times": {"this_property": ["Our DFT code, r²SCAN single point with density of states (10 atoms, 605 k-points, 2,888-point k-mesh for the density of states): 39 s on 16 vCPUs (AMD EPYC)."]}}